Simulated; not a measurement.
{"formula": "Cs4Fe3F10", "space_group": "Cmce", "property": "electric field gradients and quadrupole couplings", "method": {"name": "r²SCAN+U (U = 2.5 eV on Fe)", "program": "dft", "known_error": "In our tests on 74 crystals, none a known magnet or with a U, 83 quadrupole couplings lay typically 10% from the measured ones, but small ones can be far off, and in four salts with nearly degenerate d orbitals Fe's Mössbauer splittings were mostly 1.6 to 3 times too large."}, "notes": ["The gradients are for atoms at rest. Vzz is the tensor's principal value of largest size. A coupling is the size of eQVzz/h, for the isotope's tabulated quadrupole moment Q (Stone, IAEA, INDC(NDS)-0833, 2021). A site's number counts its element's sites in the structure's order.", "The gradients are those of the magnetic state, whose order, uneven filling of the orbitals or slight distortion can give a site a gradient or an asymmetry that the structure's symmetry forbids. Where it makes a site's atoms differ, the largest is given. An NQR line leaves out the hyperfine field of that order, which would split it.", "The remaining notes are on the crystal's structure and ground state.", "In our tests on five chlorides and bromides, the gap in r²SCAN with a U was up to 1.5 eV too narrow. We have tested no fluoride, whose gap may be several eV too narrow.", "r²SCAN+U can choose the wrong magnetic order, or give one to a crystal that really has none."], "caution": "The crystal's structure or ground state is in some doubt; see the notes after the results.", "values": {"sites": {"Cs1": {"Vzz_1e21_V_per_m2": -4.43, "asymmetry": 0.66, "Vzz_axis": "at 30° to its shortest bond (to F)", "isotope": "133Cs", "quadrupole_coupling_size_MHz": 0.368, "highest_NQR_line_MHz": 0.075}, "Cs2": {"Vzz_1e21_V_per_m2": 5.4, "asymmetry": 0.13, "Vzz_axis": "at 48° to its shortest bond (to F)", "isotope": "133Cs", "quadrupole_coupling_size_MHz": 0.448, "highest_NQR_line_MHz": 0.096}, "Fe1": {"Vzz_1e21_V_per_m2": 18.4, "asymmetry": 0.17}, "Fe2": {"Vzz_1e21_V_per_m2": 16.5, "asymmetry": 0.12}, "F1": {"Vzz_1e21_V_per_m2": 8.08, "asymmetry": 0.18}, "F2": {"Vzz_1e21_V_per_m2": -4.71, "asymmetry": 0.3}, "F3": {"Vzz_1e21_V_per_m2": 4.55, "asymmetry": 0.01}, "F4": {"Vzz_1e21_V_per_m2": -3.96, "asymmetry": 0.34}}}, "structure": {"cell": {"a": 6.27, "b": 14.471, "c": 14.219}, "sites": [["Cs", "8f", 0, 0.0385, 0.3613], ["Cs", "8f", 0, 0.2446, 0.1053], ["Fe", "4a", 0, 0, 0], ["Fe", "8f", 0, 0.1252, 0.8468], ["F", "8e", 0.25, 0.3787, 0.25], ["F", "8f", 0, 0.019, 0.1486], ["F", "8f", 0, 0.2423, 0.366], ["F", "16g", 0.2167, 0.101, 0.9657]], "relaxed_in": "r²SCAN+U (U = 2.5 eV on Fe)", "starting_structure": "a measured one from the Crystallography Open Database"}, "ground_state": {"method": "r²SCAN+U", "program": "dft", "energy_above_hull_meV_per_atom": 8, "magnetic_order": "antiferromagnetic"}, "notes_on_the_results": {"notes": ["The remaining notes are on the crystal's structure and ground state.", "The electrons with a U may settle in several states, and this is the lowest that a search found in this cell."]}, "run_times": {"this_property": ["r²SCAN+U single point with electric field gradients (34 atoms, 80 k-points, spin-polarised): 86 s on 16 vCPUs (AMD EPYC)."]}}